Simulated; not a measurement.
{"formula": "YScCu2As4", "space_group": "P4mm", "property": "plasma frequency and Fermi velocity", "method": {"name": "r²SCAN", "program": "The DFT code and BoltzTraP2 26.3.1", "known_error": "In our tests on 28 metals, its plasma frequencies missed the measured ones by 13% in the median and were mostly too high, most of all in the magnets Fe and FeSn, at 1.7 and 2.6 times the measured."}, "notes": ["BoltzTraP2 interpolated the bands from 2268 irreducible k-points. The sums over the Fermi surface are at 300 K, without spin–orbit coupling. The plasma frequency is Drude's, unscreened. All electrons are taken to have one mean free path λ, which isn't calculated. Correlations that make electrons heavier are left out."], "structure": {"cell": {"a": 3.828, "c": 9.723}, "sites": [["Y", "1a", 0, 0, 0], ["Sc", "1b", 0.5, 0.5, 0.4658], ["Cu", "2c", 0.5, 0, 0.7248], ["As", "1a", 0, 0, 0.5629], ["As", "1b", 0.5, 0.5, 0.8882], ["As", "2c", 0.5, 0, 0.2419]], "relaxed_in": "r²SCAN", "starting_structure": "a calculated one from the Open Quantum Materials Database"}, "values": {"plasma_frequency_eV": 5.19, "rms_fermi_velocity_1e5_m_per_s": 9.72, "resistivity_times_mean_free_path_1e-16_ohm_m2": 20.0, "lowest_plasma_frequency_eV": 1.38, "highest_plasma_frequency_eV": 6.29, "resistivity_times_mean_free_path_along_best_axis_1e-16_ohm_m2": 13.8, "resistivity_times_mean_free_path_along_worst_axis_1e-16_ohm_m2": 194}, "ground_state": {"method": "r²SCAN", "program": "dft", "energy_above_hull_meV_per_atom": 14, "magnetic_order": "none"}, "notes_on_the_results": {"notes": ["The plasma frequency is 6.29 eV in the ab plane and 1.38 along c, with a root mean square of 5.19. On their own k-mesh, these sums have 0.19 states per eV and atom at the Fermi level.", "The resistivity times λ is 13.8 × 10⁻¹⁶ Ω m² in the ab plane and 194 along c, with a harmonic mean of 20.0."]}, "run_times": {"this_property": ["r²SCAN single point with band energies, 2 runs (8 atoms, 300 k-points): 23 s (bands at 60 k-points) and 31 s (bands at 147 k-points) on 4 vCPUs (AMD EPYC).", "r²SCAN single point with band energies, 8 runs (8 atoms, 300 k-points): from 14 s (bands at 355 k-points) to 30 s (bands at 1,134 k-points) on 16 vCPUs (AMD EPYC), summing to 3.0 min.", "BoltzTraP2, band interpolation and Boltzmann transport, 5 runs (8 atoms): from 7 s (4 bands, 60 irreducible k-points) to 58 s (5 bands, 2,268 irreducible k-points) on 4 vCPUs (AMD EPYC), summing to 98 s.", "Together these used 57 vCPU-minutes."]}}